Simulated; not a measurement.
{"series": "Knocking Hf, kicked with any ligands of its own, off aminated monoclinic HfO₂(001), with 3.8 bridging NH₂ and 3.8 bridging OH per nm², along the normal, after a modification (1 in the cell, or 0.9 per nm²)", "what_changes": "the modifier, and with it the site", "about": "These values are gathered from the members' own records, and the series may have further members that aren't given here. A pair of members is compared in the methods that have both. The methods disagree on it if two put it in opposite orders, each by more than any stated margin, and it's otherwise too close to tell if one is within that margin. Signs are counted likewise. A percentage is null where the mean size is within the margin. Agreement between methods doesn't show that they're right.", "quantities": [{"quantity": "the least kick that takes it off, in eV", "methods_and_checks": ["Molecular dynamics in r²SCAN in VASP, on few k-points, with each threshold found to within 3%. Where surfaces are compared, each has one site, chosen for its few bonds to the host, and beside a foreign atom if any is. It needn't be the easiest site. A group's atoms all get the same velocity, and the threshold for a recoil of just one of them could be quite different. A sample was searched again in other functionals. Three thresholds in r²SCAN were checked against electron-beam damage. A threshold's largest part is the energy to free an atom, which was checked by 24 elements' cohesive energies, without zero-point or spin–orbit terms. In r²SCAN those are a mean of 0.36 eV (6%) off, and the differences between elements 0.51 eV (25%), of which 94% have the right sign. The three thresholds meet the marks that were set beforehand, and those differences miss theirs, of 20%. Neither check has a surface of this sort, so it's unchecked."], "members": [{"member": "NH₂ replaced by Cl: HfCl from atom 101, with 5 bonds to O", "note": "HfClO₂ leaves. Its own record lists doubts.", "r²SCAN": 16.9}, {"member": "added HF: Hf(NH₃) from atom 70, with 6 bonds to F and O", "note": "HfFO(OH) leaves. Its own record lists doubts.", "r²SCAN": 18.9}]}, {"quantity": "the frozen removal energy, in eV", "methods_and_checks": ["In VASP, on few k-points. The energy to take the kicked atoms far away with every atom frozen, theirs and the slab's, as single points on the r²SCAN structure. The slab and the free atoms are each neutral, and each the lowest that a few starting spins led to. The other methods start from r²SCAN's electronic states, and only rVV10 has long-range dispersion. Nothing relaxes, so it's more than a desorption energy. It can't be measured."], "members": [{"member": "NH₂ replaced by Cl: HfCl from atom 101, with 5 bonds to O", "note": "Its own record lists doubts.", "r²SCAN": 20.19, "r²SCAN+rVV10": 20.63, "PBEsol": 20.25, "RPBE": 17.97, "HSE06": 20.08}, {"member": "added HF: Hf(NH₃) from atom 70, with 6 bonds to F and O", "note": "Its own record lists doubts.", "r²SCAN": 24.87, "r²SCAN+rVV10": 25.34, "PBEsol": 24.67, "RPBE": 22.14, "HSE06": 24.79}], "agreement": {"margin": 0.1, "all methods": {"on_each_member's_sign": {"agree": 2, "disagree": 0}, "on_each_pair's_order": {"agree": 1, "disagree": 0}}, "r²SCAN+rVV10 against r²SCAN": {"on_each_member's_sign": {"agree": 2, "disagree": 0}, "on_each_pair's_order": {"agree": 1, "disagree": 0}, "mean_difference": 0.455, "mean_absolute_difference_as_percent_of_the_mean_size": 2.0, "mean_absolute_difference_in_changes_between_members_as_percent_of_their_mean_size": 0.6}, "PBEsol against r²SCAN": {"on_each_member's_sign": {"agree": 2, "disagree": 0}, "on_each_pair's_order": {"agree": 1, "disagree": 0}, "mean_difference": -0.07, "mean_absolute_difference_as_percent_of_the_mean_size": 0.6, "mean_absolute_difference_in_changes_between_members_as_percent_of_their_mean_size": 5.6}, "RPBE against r²SCAN": {"on_each_member's_sign": {"agree": 2, "disagree": 0}, "on_each_pair's_order": {"agree": 1, "disagree": 0}, "mean_difference": -2.48, "mean_absolute_difference_as_percent_of_the_mean_size": 11.0, "mean_absolute_difference_in_changes_between_members_as_percent_of_their_mean_size": 10.9}, "HSE06 against r²SCAN": {"on_each_member's_sign": {"agree": 2, "disagree": 0}, "on_each_pair's_order": {"agree": 1, "disagree": 0}, "mean_difference": -0.095, "mean_absolute_difference_as_percent_of_the_mean_size": 0.4, "mean_absolute_difference_in_changes_between_members_as_percent_of_their_mean_size": 0.6}}}]}